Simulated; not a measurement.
{"material": "amorphous SiO₂/largely crystalline HfO₂ with an oxide layer of 75% Nd and 25% Sm", "family": "dipole layers between amorphous silica and largely crystalline hafnia", "design": {"dopant": "Sm", "codopant": "Nd", "share": 75}, "added_cations_1e14_per_cm2": {"Nd": 5.44, "Sm": 1.81}, "method": "Learned potentials made this structure. NEP89 quenched the two films, and PET-MAD relaxed them, and then, with every mass set to 25 u, melted the middle of the stack at 5000 K, held it at 3200 K for 4.5 ps, cooled it to 1400 K in 9 ps and then to 100 K, and relaxed it. r²SCAN in our DFT code at 500 eV (PAW, Γ point, dipole correction) then relaxed it for up to 12 steps, towards 0.12 eV/Å. Atoms tagged 0 stayed where the potentials put them, and those tagged 2 moved as one body. The undoped stacks' and crystalline oxides' values were calculated beforehand in our DFT code, with the same PAW files. A threshold shift is the vacuum step of a blank, which is the same stack with a layer of HfO₂, less this stack's. The learned potential is poor for open 4f shells, so it melted La in place of Nd, and only the DFT relaxation tells the two apart. There Nd is trivalent, with its 4f electrons held in the core, so their levels are left out of the gap. The learned potential is poor for open 4f shells, so it melted Y in place of Sm, and only the DFT relaxation tells the two apart. There Sm is trivalent, with its 4f electrons held in the core, so their levels are left out of the gap.", "check_against_measurements": "This method missed its check: for six elements, differences between mean shifts were 0.32 V off, where 0.25 was allowed and predicting no change gives 0.44. That supports a large change's direction, and not its size. The other quantities are unchecked. No measured shift was compared for Nd. No measured shift was compared for Sm.", "limits": "There is no silicon channel, gate metal or fixed charge, and the layer was put at the interface by hand. The potentials have no explicit long-range electrostatics. PET-MAD's energies favour large dipoles more than r²SCAN's do, so it probably exaggerates differences between layers. The slab's free faces can set its gap. The melt's height is fixed by an assumed volume for each oxide, which the added thickness mostly repeats.", "note": "This is one small glass. Its step scatters from glass to glass by 0.6 to 1.2 V, depending on the layer, so only the mean of many is a prediction. A state's shares are as our DFT code divides it among the atoms, and another division would give other shares.", "caution": "Some of these results are doubtful; see the notes after them.", "zero_of_the_shifts": "The blank only adds HfO₂ to HfO₂, which should shift nothing, yet its vacuum step lies 0.26 ± 0.05 V from that of the stack with no layer, for an unknown cause. So the zero of these shifts is unsure by about that much, and those from the blank were mostly more negative than the measured ones.", "threshold_shift_of_all_cells_V": {"mean": -0.48, "standard_error": 0.07, "cells": 128, "mean_from_the_stack_with_no_layer": -0.215}, "r2SCAN": {"vacuum_step_hafnia_less_silica_eV": -1.435, "slab_gap_eV": 3.039, "highest_filled_state_shares": {"O": 0.95, "Si": 0.03, "Hf": 0.01, "Nd": 0.01, "Sm": 0.01}, "lowest_empty_state_shares": {"O": 0.43, "Si": 0.0, "Hf": 0.56, "Nd": 0.01, "Sm": 0.0}, "threshold_shift_V": 0.639, "largest_force_left_eV_per_angstrom": 0.993, "dopants": {"Nd": {"effective_coordination_number": 4.99, "oxygen_bond_angstrom": 2.386, "share_of_its_oxygens_on_Si": 0.43, "share_of_its_oxygens_on_Hf": 0.68}, "Sm": {"effective_coordination_number": 5.23, "oxygen_bond_angstrom": 2.304, "share_of_its_oxygens_on_Si": 0.91, "share_of_its_oxygens_on_Hf": 0.18}}, "Si_O_Si_bridges": 39, "oxygens_on_one_Si": 18, "O_O_bonds": 0}, "structure_from_the_learned_potentials": {"cell_angstrom": [10.5, 10.5, 29.0], "elements": "O Si O O Si O O O Si O O O Si Si O O Si O O Si Si Si O O O O O O O Si Si O O Si O Si Si O Si O O O O O O O Si O O Si O Si O Si O Si O O O Si O O O Si O O Si Si O O O O O O Hf O O Hf O Hf O Hf O O Hf O O O O O O Hf O O Hf Hf O O Hf O Hf O O O O O O Hf Hf Hf O Hf O Hf Hf O Hf O O O O Hf O O O Hf Hf O O Hf O O O Hf O O Hf O O O Hf O O O O O Nd O Nd Nd Nd O Nd O O Nd Sm O O Sm O O O O", "tags": "11101001111001111000000001101101110011010000100011111010011010010000101122212222121121212211212111112211211111222112112211221221122212111222122111111111111111111111", "positions_angstrom": [[9.246, 7.205, 11.93], [0.018, 8.061, 11.18], [5.983, 6.157, 8.911], [5.727, 4.44, 7.14], [4.829, 7.231, 11.735], [9.86, 3.636, 5.74], [4.069, 10.345, 7.479], [7.51, 8.005, 10.173], [6.343, 0.912, 14.34], [6.813, 3.777, 9.468], [6.443, 7.294, 12.334], [3.89, 1.062, 5.136], [5.192, 7.603, 5.924], [7.18, 9.742, 18.036], [0.743, 4.723, 9.762], [3.105, 5.906, 9.016], [1.478, 6.041, 9.16], [2.062, 2.992, 5.489], [9.553, 6.292, 5.898], [6.739, 4.906, 8.298], [4.602, 10.347, 5.934], [10.162, 10.208, 6.366], [0.714, 2.523, 7.676], [4.682, 3.587, 5.052], [3.867, 2.398, 7.395], [0.769, 8.786, 12.41], [2.261, 0.64, 12.066], [0.279, 1.008, 5.569], [8.732, 1.993, 8.926], [8.552, 8.686, 9.167], [3.622, 2.554, 5.775], [2.092, 3.157, 11.296], [9.487, 5.436, 17.79], [7.752, 8.087, 11.78], [6.201, 0.14, 6.101], [4.479, 6.776, 8.768], [0.764, 8.798, 14.06], [0.699, 1.303, 10.014], [4.22, 1.172, 8.421], [3.32, 1.257, 9.734], [7.399, 4.626, 5.164], [4.439, 8.884, 5.226], [8.222, 4.952, 7.611], [5.248, 6.187, 5.13], [5.845, 1.416, 8.819], [1.017, 6.368, 7.606], [5.783, 4.693, 5.548], [9.318, 7.638, 8.234], [0.509, 7.286, 14.597], [0.638, 3.993, 11.267], [4.553, 7.671, 10.155], [2.125, 1.582, 10.813], [1.026, 7.241, 10.213], [8.778, 4.847, 6.065], [8.032, 9.52, 12.352], [7.301, 9.563, 6.604], [8.658, 9.953, 5.825], [7.373, 8.766, 16.753], [4.088, 8.266, 12.699], [10.303, 7.266, 6.99], [5.712, 10.359, 18.309], [10.142, 0.188, 7.92], [4.367, 7.405, 7.295], [7.164, 2.159, 9.507], [7.586, 9.566, 8.206], [0.325, 8.695, 6.336], [10.347, 1.604, 8.688], [0.586, 2.57, 6.061], [9.953, 2.984, 11.603], [6.732, 8.081, 6.201], [9.749, 9.184, 10.222], [4.464, 5.671, 12.043], [8.669, 9.394, 21.933], [5.169, 6.672, 22.133], [1.67, 8.146, 23.518], [2.698, 8.124, 19.435], [3.411, 1.75, 23.942], [10.416, 0.309, 22.412], [5.162, 4.142, 21.936], [10.416, 5.558, 22.419], [7.591, 3.051, 19.083], [5.172, 8.145, 23.523], [4.72, 2.549, 17.928], [4.421, 8.276, 17.116], [6.917, 0.308, 22.42], [3.319, 5.732, 20.226], [6.915, 1.747, 23.947], [6.86, 0.834, 20.395], [10.419, 9.441, 23.886], [1.667, 6.671, 22.131], [4.999, 5.621, 18.12], [8.64, 1.483, 19.684], [1.666, 1.422, 22.126], [1.338, 9.362, 17.4], [8.663, 2.894, 23.523], [1.582, 9.82, 19.401], [3.434, 0.176, 20.25], [3.002, 1.296, 15.21], [8.816, 7.737, 20.326], [1.718, 1.23, 18.574], [1.664, 2.893, 23.52], [6.922, 9.441, 23.896], [0.221, 4.755, 15.035], [7.474, 6.065, 20.134], [3.419, 7.001, 23.942], [2.765, 3.921, 16.685], [8.472, 0.241, 18.126], [3.708, 4.236, 18.555], [0.675, 4.418, 16.93], [2.672, 7.933, 16.447], [10.416, 1.746, 23.943], [3.417, 5.558, 22.417], [8.668, 6.672, 22.132], [4.3, 2.607, 15.818], [1.497, 2.522, 20.054], [8.666, 1.424, 22.13], [9.5, 5.655, 13.703], [10.019, 3.034, 19.988], [3.421, 9.444, 23.894], [10.42, 6.999, 23.947], [3.526, 2.833, 20.108], [8.735, 4.589, 19.438], [5.174, 9.392, 21.937], [5.167, 1.42, 22.133], [4.538, 3.943, 14.361], [8.67, 8.145, 23.52], [6.916, 5.557, 22.421], [10.202, 5.914, 20.378], [8.313, 6.831, 14.905], [3.416, 0.308, 22.416], [6.907, 4.19, 23.897], [1.673, 9.393, 21.933], [3.6, 6.768, 15.136], [5.163, 2.896, 23.522], [10.496, 0.454, 20.335], [0.032, 8.242, 19.498], [4.979, 1.306, 19.548], [8.658, 4.144, 21.939], [6.921, 6.998, 23.948], [1.664, 4.142, 21.937], [1.535, 6.48, 19.527], [10.409, 4.19, 23.893], [3.412, 4.193, 23.894], [10.407, 2.687, 17.044], [10.206, 9.798, 14.75], [0.672, 5.199, 12.374], [5.009, 7.475, 19.325], [7.792, 1.412, 13.852], [9.519, 7.752, 16.513], [2.755, 5.298, 13.731], [0.921, 0.882, 16.21], [5.834, 9.85, 14.446], [5.908, 7.705, 15.123], [5.231, 1.498, 13.253], [1.581, 4.323, 18.974], [6.11, 3.656, 12.531], [8.937, 1.028, 12.168], [6.027, 1.647, 15.749], [1.548, 6.511, 17.478], [3.714, 10.342, 13.415], [2.222, 9.191, 14.729], [7.417, 8.632, 19.289], [7.222, 1.804, 11.065], [7.986, 4.579, 13.22]]}, "structure_after_r2SCAN": {"cell_angstrom": [10.5, 10.5, 29.0], "elements": "O Si O O Si O O O Si O O O Si Si O O Si O O Si Si Si O O O O O O O Si Si O O Si O Si Si O Si O O O O O O O Si O O Si O Si O Si O Si O O O Si O O O Si O O Si Si O O O O O O Hf O O Hf O Hf O Hf O O Hf O O O O O O Hf O O Hf Hf O O Hf O Hf O O O O O O Hf Hf Hf O Hf O Hf Hf O Hf O O O O Hf O O O Hf Hf O O Hf O O O Hf O O Hf O O O Hf O O O O O Nd O Nd Nd Nd O Nd O O Nd Sm O O Sm O O O O", "tags": "11101001111001111000000001101101110011010000100011111010011010010000101122212222121121212211212111112211211111222112112211221221122212111222122111111111111111111111", "positions_angstrom": [[9.328, 7.214, 11.809], [0.081, 8.083, 11.046], [5.988, 6.164, 8.904], [5.727, 4.44, 7.14], [4.882, 7.226, 11.702], [9.86, 3.636, 5.74], [4.069, 10.345, 7.479], [7.517, 7.998, 10.136], [6.558, 1.032, 14.457], [6.812, 3.794, 9.484], [6.523, 7.112, 12.228], [3.89, 1.062, 5.136], [5.192, 7.603, 5.924], [6.949, 9.828, 17.802], [0.736, 4.744, 9.69], [3.133, 5.871, 8.992], [1.514, 6.035, 9.116], [2.062, 2.992, 5.489], [9.553, 6.292, 5.898], [6.739, 4.906, 8.298], [4.602, 10.347, 5.934], [10.162, 10.208, 6.366], [0.714, 2.523, 7.676], [4.682, 3.587, 5.052], [3.867, 2.398, 7.395], [0.932, 8.782, 12.2], [2.232, 0.783, 12.074], [0.279, 1.008, 5.569], [8.729, 1.97, 8.982], [8.554, 8.693, 9.147], [3.622, 2.554, 5.775], [2.187, 3.244, 11.18], [9.382, 5.561, 17.449], [7.777, 8.026, 11.732], [6.201, 0.14, 6.101], [4.479, 6.776, 8.768], [0.826, 9.182, 13.788], [0.717, 1.305, 9.994], [4.22, 1.172, 8.421], [3.325, 1.24, 9.734], [7.399, 4.626, 5.164], [4.439, 8.884, 5.226], [8.222, 4.952, 7.611], [5.248, 6.187, 5.13], [5.837, 1.425, 8.857], [1.017, 6.368, 7.606], [5.783, 4.693, 5.548], [9.318, 7.638, 8.234], [0.394, 7.85, 14.623], [0.721, 4.072, 11.209], [4.544, 7.69, 10.143], [2.125, 1.654, 10.772], [1.084, 7.291, 10.082], [8.778, 4.847, 6.065], [8.006, 9.43, 12.373], [7.301, 9.563, 6.604], [8.658, 9.953, 5.825], [7.247, 8.747, 16.626], [4.414, 8.363, 12.71], [10.303, 7.266, 6.99], [5.464, 10.444, 18.044], [10.142, 0.188, 7.92], [4.367, 7.405, 7.295], [7.154, 2.168, 9.575], [7.586, 9.566, 8.206], [0.325, 8.695, 6.336], [10.347, 1.604, 8.688], [0.586, 2.57, 6.061], [10.094, 3.026, 11.585], [6.732, 8.081, 6.201], [9.748, 9.224, 10.179], [4.417, 5.706, 12.006], [8.473, 9.553, 21.586], [4.974, 6.83, 21.786], [1.475, 8.304, 23.171], [2.489, 8.31, 19.116], [3.216, 1.908, 23.595], [10.221, 0.468, 22.065], [4.967, 4.301, 21.589], [10.221, 5.717, 22.072], [7.448, 3.207, 18.694], [4.976, 8.303, 23.176], [4.653, 2.737, 17.698], [4.263, 8.37, 16.806], [6.722, 0.466, 22.072], [3.167, 5.925, 19.893], [6.72, 1.906, 23.6], [6.671, 1.023, 20.068], [10.224, 9.599, 23.538], [1.472, 6.83, 21.784], [4.903, 5.766, 17.842], [8.45, 1.647, 19.345], [1.47, 1.58, 21.779], [1.092, 9.522, 17.023], [8.468, 3.053, 23.176], [1.348, 9.977, 19.01], [3.192, 0.343, 19.933], [3.152, 1.537, 15.008], [8.575, 7.896, 20.0], [1.578, 1.386, 18.214], [1.468, 3.052, 23.173], [6.727, 9.6, 23.549], [0.408, 5.156, 14.805], [7.294, 6.207, 19.798], [3.223, 7.16, 23.595], [2.736, 4.12, 16.338], [8.241, 0.317, 17.892], [3.602, 4.409, 18.244], [0.642, 4.538, 16.654], [2.506, 8.065, 16.094], [10.22, 1.905, 23.596], [3.222, 5.717, 22.07], [8.473, 6.83, 21.784], [4.567, 2.74, 15.599], [1.339, 2.65, 19.724], [8.471, 1.583, 21.783], [9.513, 5.845, 13.513], [9.864, 3.205, 19.609], [3.226, 9.602, 23.547], [10.225, 7.157, 23.6], [3.345, 2.986, 19.796], [8.564, 4.744, 19.078], [4.979, 9.55, 21.59], [4.972, 1.579, 21.786], [4.847, 4.242, 14.336], [8.475, 8.304, 23.173], [6.721, 5.715, 22.074], [10.025, 6.068, 20.044], [8.267, 6.968, 14.658], [3.221, 0.466, 22.069], [6.711, 4.348, 23.55], [1.478, 9.551, 21.586], [3.414, 6.912, 14.804], [4.968, 3.054, 23.175], [10.324, 0.632, 19.988], [-0.241, 8.393, 19.094], [4.784, 1.428, 19.26], [8.462, 4.302, 21.592], [6.726, 7.156, 23.601], [1.468, 4.301, 21.59], [1.362, 6.64, 19.22], [10.214, 4.348, 23.546], [3.217, 4.351, 23.547], [10.389, 2.817, 16.54], [10.432, 10.523, 13.991], [0.81, 5.308, 12.263], [4.79, 7.65, 18.989], [8.005, 1.412, 13.935], [9.438, 7.772, 16.412], [2.788, 5.151, 13.736], [1.08, 1.08, 15.842], [5.953, 10.015, 14.445], [5.852, 7.82, 14.93], [5.422, 1.818, 13.491], [1.46, 4.483, 18.657], [6.227, 3.829, 12.453], [9.15, 0.972, 12.214], [6.253, 1.733, 15.878], [1.366, 6.7, 17.198], [3.928, 10.53, 13.26], [2.278, 9.483, 14.51], [7.07, 8.789, 19.137], [7.2, 1.883, 11.145], [8.146, 4.615, 13.092]]}, "notes_on_the_results": {"known_limit": "Where our DFT code holds a lanthanide's 4f shell in the core, it uses pslibrary's PAW files with an added f projector. That projector was set by agreement with VASP, so a repeat in VASP isn't wholly independent. "}, "run_times": ["melt and quench of 2 cells with the learned potential PET-MAD, 64 runs (164 atoms): 2,916 to 4,838 s each on 4 vCPUs (AMD EPYC, Intel Xeon).", "r²SCAN relaxation in our DFT code, 128 runs (164 atoms): 154 to 1,115 s each on 16 vCPUs (AMD EPYC, Intel Xeon).", "HSE06 single point in our DFT code, 4 runs (164 atoms): 474 to 1,267 s each on 16 vCPUs (AMD EPYC, Intel Xeon)."]}